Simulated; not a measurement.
{"formula": "SrAgAlF6", "space_group": "P-31c", "property": "Seebeck coefficient against doping and temperature", "of": {"carriers": "electrons"}, "method": {"name": "Boltzmann equation at a constant relaxation time, on r²SCAN's bands with spin–orbit coupling", "program": "The DFT code and BoltzTraP2 26.3.1", "known_error": "In our only tests with gaps over 1 eV in r²SCAN, on three oxides and TiCoSb, whose gaps reach 2.2 eV, it fell short of all 14 measured coefficients, typically by a third. Our checks add no k-points between the lines that a note describes, so a value can occasionally be off by several times what they show, above all where many bands cross near an edge, as in a supercell."}, "notes": ["Each mass is that of one parabolic band with as many electrons and the same conductivity or Seebeck coefficient.", "The values without an axis are for grains of all orientations side by side.", "While one sign of carrier conducts, the coefficient depends on how the relaxation time changes with energy, and not on its length. The second set of values has scattering in proportion to the density of states, which in doped crystals missed measurements by more, nearly always falling short, and sometimes had the wrong sign.", "The highest power factor is sought among the dopings of 10¹⁷ to 10²¹ per cm³ that give the coefficient the carriers' own sign, and leave the Fermi level within 0.5 eV of the gap.", "Doping only moves the Fermi level in the static crystal's bands, which is crude at 10²¹ per cm³. Phonon drag and polarons are left out, and whether the crystal can be so doped or so heated isn't calculated.", "The remaining notes are on the crystal's structure and ground state.", "r²SCAN puts Cu's and Ag's filled d levels too high, so such a compound's gap is typically 1 to 2 eV too narrow, and can close."], "values": {"net_doping_per_cm3": [1e+18, 1e+19, 1e+20, 1e+21], "seebeck_coefficient_microvolt_per_K": {"300 K": [-428, -235, -81, null], "600 K": [-518, -321, -142, null], "900 K": [-571, -374, -186, null]}, "seebeck_coefficient_with_scattering_by_density_of_states_microvolt_per_K": {"300 K": [-383, -194, null, null], "600 K": [-471, -276, -105, null], "900 K": [-523, -326, -143, null]}, "seebeck_coefficient_by_axis_microvolt_per_K": {"a": {"300 K": [-428, -235, -81, null], "600 K": [-518, -322, -142, null], "900 K": [-571, -374, -186, null]}, "c": {"300 K": [null, null, null, null], "600 K": [-518, -321, -142, null], "900 K": [-571, -374, -187, null]}}, "conductivity_over_relaxation_time_1e18_per_ohm_m_s": {"300 K": [0.046, 0.46, 4.5, null], "600 K": [0.045, 0.45, 4.4, null], "900 K": [0.044, 0.44, 4.4, null]}, "conductivity_over_relaxation_time_by_axis_1e18_per_ohm_m_s": {"a": {"300 K": [0.048, 0.48, 4.7, null], "600 K": [0.047, 0.47, 4.6, null], "900 K": [0.046, 0.46, 4.6, null]}, "c": {"300 K": [null, null, 4.1, null], "600 K": [0.042, 0.41, 4.1, null], "900 K": [0.041, 0.41, 4.0, null]}}, "fermi_level_above_the_conduction_band_bottom_eV": {"300 K": [-0.06, 0.0, 0.12, null], "600 K": [-0.18, -0.06, 0.11, null], "900 K": [-0.32, -0.14, 0.08, null]}, "conductivity_mass_in_electron_masses": {"300 K": [0.61, 0.61, 0.62, null], "600 K": [0.62, 0.62, 0.63, null], "900 K": [0.63, 0.64, 0.65, null]}, "seebeck_mass_in_electron_masses": {"300 K": [0.6, 0.6, 0.6, null], "600 K": [0.6, 0.6, 0.61, null], "900 K": [0.61, 0.61, 0.61, null]}, "highest_power_factor_over_relaxation_time_1e10_W_per_m_K2_s": {"300 K": 3.2, "600 K": null, "900 K": 16}, "doping_at_that_power_factor_per_cm3": {"300 K": 4e+19, "600 K": null, "900 K": 2e+20}, "seebeck_coefficient_at_that_power_factor_microvolt_per_K": {"300 K": -133, "600 K": null, "900 K": -133}, "gap_of_these_bands_eV": 3.47}, "structure": {"cell": {"a": 5.661, "c": 9.487}, "sites": [["Ag", "2c", "1/3", "2/3", 0.25], ["Sr", "2b", 0, 0, 0], ["Al", "2d", "2/3", "1/3", 0.25], ["F", "12i", 0.0791, 0.3972, 0.6395]], "relaxed_in": "r²SCAN", "starting_structure": "a calculated one from the Open Quantum Materials Database"}, "ground_state": {"method": "r²SCAN", "program": "dft", "energy_above_hull_meV_per_atom": 45, "magnetic_order": "none"}, "notes_on_the_results": {"notes": ["The bands have a gap of 3.47 eV, against a gap of 3.56 eV without spin–orbit coupling.", "Within 0.3 eV of their bottom, the conduction bands have minima at Γ (one valley).", "The sums count the calculated bands' states within 1.2 eV of the band edges, with BoltzTraP2's limit on the Fermi function's argument (fd._FD_XMAX) set to 60. For the second set, our script finds the mean squared velocity at each energy in bins of 0.005 meV, on up to eight randomly shifted k-meshes.", "BoltzTraP2 interpolated the bands from 150 k-points that symmetry leaves distinct, and misses further points near the edges by about 1 meV. The crystal's lattice planes lie up to 9.5 Å apart, so each k-point near a band edge was put on a line of 16 across the zone, at right angles to those planes. As a check, the sums were repeated with lines of half as many, and with a Fourier series that is smoother from one line to the next, each time with other random shifts. That changes the given tables of Seebeck coefficients and conductivities by 5% or less, with a coefficient's size taken as at least 86 μV/K and at most 500. Any that it changes by over 5%, or doesn't give, is null, as is an axis's coefficient wherever its conductivity is. So is any mass or power factor that rests on one, or itself changes by over 10%, or whose best doping isn't settled.", "A Seebeck coefficient is also null where the Fermi level would lie over 0.5 eV beyond the gap, which wasn't calculated."]}, "run_times": {"this_property": ["r²SCAN+SOC single point with band energies, 2 runs (18 atoms, 48 k-points): 11 s (bands at 36 k-points) and 39 s (bands at 28 k-points) on 16 vCPUs.", "r²SCAN+SOC single point with band energies (18 atoms, 48 k-points, bands at 112 k-points): 77 s on 16 vCPUs (Intel Xeon).", "BoltzTraP2, band interpolation and Boltzmann transport, 3 runs (18 atoms, 12 bands): from 12 s (78 irreducible k-points) to 18 s (150 irreducible k-points) on 4 vCPUs (AMD EPYC), summing to 46 s.", "BoltzTraP2, band interpolation and search for valleys (18 atoms, 12 bands, 44 irreducible k-points): 2 s on 4 vCPUs (Intel Xeon).", "Together these used 37 vCPU-minutes."]}}